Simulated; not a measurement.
{"formula": "MnSiO3", "space_group": "C2/c", "property": "the elastic constants, and the bulk, shear and Young's moduli", "method": {"name": "small strains, starting from the crystal as relaxed in rVV10", "program": "VASP 6.6.1", "run_in": "rVV10", "as_run": ["VASP strained the relaxed crystal, in rVV10."], "by_quantity": ["bulk modulus: rVV10, Hill's mean"], "in_general": "The cell is strained slightly along each independent direction, its atoms are relaxed, and the elastic constants are read from the stresses, in the ground state's own method and magnetic order. The moduli are Hill's means for a dense polycrystal at 0 K. They say how a perfect crystal gives at first, and nothing of when it yields or breaks. Our DFT code, VASP or ABINIT gives the forces and stresses, and our own scripts fit the constants to them. Outside our DFT code they also relax the atoms, and they correct VASP's stress for its cutoff."}, "notes": ["VASP strained the relaxed crystal, in rVV10."], "structure": {"cell": {"a": 9.975, "b": 9.442, "c": 5.35, "beta": 109.51}, "sites": [["Mn", "4e", 0, 0.1114, 0.25], ["Mn", "4e", 0, 0.7564, 0.25], ["Si", "8f", 0.1993, 0.417, 0.2361], ["O", "8f", 0.1255, 0.0843, 0.6549], ["O", "8f", 0.1251, 0.2645, 0.1316], ["O", "8f", 0.145, 0.4716, 0.4809]], "relaxed_in": "rVV10", "starting_structure": "a measured one from the Crystallography Open Database"}, "values": {"bulk_modulus_in_GPa": 84, "shear_modulus_in_GPa": 39, "Young's_modulus_in_GPa": 102}, "notes_on_the_results": {"notes": ["Elastic constants in GPa (atoms relaxed under strains of about 1%, x along a and y in the plane of a and b): C₁₁ = 126, C₁₂ = 54.3, C₁₃ = 60.1, C₂₂ = 112, C₂₃ = 83.6, C₃₃ = 233, C₄₄ = 51.4, C₅₅ = 31.3, C₆₆ = 38.2, C₁₅ = 20.4, C₂₅ = 19.8, C₃₅ = 24.4, C₄₆ = 4.0.", "A polycrystal, by Hill's mean: bulk modulus 84.0 GPa, shear modulus 39.4 GPa, Young's modulus 102 GPa, Poisson's ratio 0.30."]}, "run_times": {"this_calculation": ["The learned potential PET-OMat, finite-difference Hessian to precondition DFT's relaxation, 9 runs (40 atoms): 20 to 26 s each on 4 vCPUs (AMD EPYC), summing to 3.4 min.", "VASP, rVV10 relaxation in a fixed cell for the elastic constants, 9 runs (40 atoms, 45 k-points, spin-polarised): from 22 min (4 steps) to 58 min (9 steps) on 32 vCPUs, summing to 5.7 h.", "Together these used 181 vCPU-hours."]}}